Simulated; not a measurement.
{"formula": "Y3ScO6", "space_group": "Cmc2_1", "property": "refractive index and optical absorption", "method": {"name": "r²SCAN by independent particles, moved to HSE06's gap, without excitons, local fields, phonons or spin–orbit coupling", "program": "dft", "known_error": "In our tests on 54 crystals with direct gaps over 1.2 eV, it missed the refractive index measured below the gap by 3% on average, while Abbe numbers were about a quarter too high, and absorption near the edge was often only half the measured."}, "notes": ["Coordinates of k are in the reciprocal axes of the conventional cell.", "The remaining notes are on the crystal's structure and ground state.", "The gap in r²SCAN is typically 20 to 30% too narrow, by our tests."], "caution": "The crystal's structure or ground state is in some doubt; see the notes after the results.", "values": {"refractive_index_at_long_wavelengths": 1.95, "electronic_permittivity": 3.8, "refractive_index_at_589_nm": 1.98, "refractive_index_at_589_nm_by_polarisation": {"along a": 1.97, "along b": 1.96, "along c": 2.01}, "birefringence_at_long_wavelengths": 0.043, "birefringence_at_589_nm": 0.047, "abbe_number": 43, "onset_of_direct_absorption_at_1_per_μm_eV": 5.71, "onset_above_band_gap_eV": 0.32, "onset_of_direct_absorption_at_10_per_μm_eV": 6.3, "direct_absorption_at_589_nm_per_μm": 0, "efficiency_of_an_ideal_solar_cell_0.5_μm_thick_by_direct_absorption_percent": 0.0}, "structure": {"cell": {"a": 8.909, "b": 10.938, "c": 5.533}, "sites": [["Y", "4a", 0, 0.1028, 0], ["Y", "8b", 0.1998, 0.3874, 0.053], ["Sc", "4a", 0, 0.3388, 0.57], ["O", "4a", 0, 0.2775, 0.2254], ["O", "4a", 0, 0.4825, 0.8346], ["O", "8b", 0.1557, 0.2477, 0.7494], ["O", "8b", 0.1608, 0.0147, 0.2743]], "relaxed_in": "r²SCAN", "starting_structure": "a calculated one from the Alexandria database"}, "ground_state": {"method": "r²SCAN", "program": "dft", "energy_above_hull_meV_per_atom": 66, "magnetic_order": "none"}, "notes_on_the_results": {"notes": ["Every transition is moved up by 1.09 eV, which makes the least direct gap 5.39 eV, as in HSE06. That is also its band gap.", "The transition across r²SCAN's least direct gap, at a point near k = (0.13, 1, 0), is forbidden or nearly so: its Kane energy 2|p|²/m is under 0.01 eV. The first transition at that point whose mean Kane energy is 1 eV or more lies 1.42 eV higher.", "Direct absorption that is under 1 per μm, but can still matter in a thick piece, begins at the least direct gap of 5.39 eV.", "Some polarisation reaches 1 per μm at 5.65 eV, and at 5.81 eV all of them do, a spread of 0.16 eV. By axis, it is first reached at 5.81 eV along a, 5.65 eV along b and 5.77 eV along c.", "Up to 12 eV, the mean ε₂, smoothed, has a peak of 6.0 at 10.3 eV.", "The onsets share the error of HSE06's gap. In our tests on crystals other than halides to which it gave 4 to 6 eV, HSE06 missed 14 measured band gaps by 0.4 eV on average, nearly always too narrow, and 28 edges of absorption by as much, either way.", "The remaining notes are on the crystal's structure and ground state.", "The crystal lies 66 meV per atom above another structure of this formula, one built by analogy with a form of Ho₃ScO₆, in space group R-3."]}, "run_times": {"this_property": ["HSE06 single point with band energies (20 atoms, 36 k-points, bands at 6 k-points): 40 s on 16 vCPUs (AMD EPYC).", "r²SCAN single point with independent-particle optics, 2 runs (20 atoms, 75 k-points): 37 s (1 k-point for the optics, 75 empty bands) and 7.3 min (99 empty bands) on 4 vCPUs (AMD EPYC).", "Together these used 42 vCPU-minutes."]}}